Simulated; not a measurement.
{"formula": "Li3Ho3ZrS8", "space_group": "R-3m", "property": "electric field gradients and quadrupole couplings", "method": {"name": "r²SCAN", "program": "our DFT code", "known_error": "In our tests on 74 crystals, 83 quadrupole couplings of various elements lay typically 10% from the measured ones, and within 25% four times in five, though small ones can be far off."}, "notes": ["The gradients are for atoms at rest. Vzz is the tensor's principal value of largest size. A coupling is the size of eQVzz/h, for the isotope's tabulated quadrupole moment Q (Stone, IAEA, INDC(NDS)-0833, 2021). A site's number counts its element's sites in the structure's order.", "Any hyperfine field from the 4f moments of Ho is left out.", "The remaining notes are on the crystal's structure and ground state.", "Ho is calculated as trivalent, with its 4f electrons held in the core, so their moment and levels are left out. Its PAW file is pslibrary's, regenerated with an added f projector that was set by agreement with VASP.", "The gap in r²SCAN is typically 20 to 30% too narrow, by our tests."], "values": {"sites": {"Li": {"Vzz_1e21_V_per_m2": 0.018, "asymmetry": 0.05, "Vzz_axis": "at 60° to its shortest bond (to S)", "isotope": "7Li", "quadrupole_coupling_size_MHz": 0.018, "highest_NQR_line_MHz": 0.009}, "Ho": {"Vzz_1e21_V_per_m2": null}, "Zr": {"Vzz_1e21_V_per_m2": 0.26, "asymmetry": 0.0, "isotope": "91Zr", "quadrupole_coupling_size_MHz": 1.12, "highest_NQR_line_MHz": 0.337}, "S1": {"Vzz_1e21_V_per_m2": 0.077, "asymmetry": 0.0, "isotope": "33S", "quadrupole_coupling_size_MHz": 0.129, "highest_NQR_line_MHz": 0.065}, "S2": {"Vzz_1e21_V_per_m2": 0.45, "asymmetry": 0.62, "isotope": "33S", "quadrupole_coupling_size_MHz": 0.755, "highest_NQR_line_MHz": 0.401}}}, "structure": {"cell": {"a": 7.718, "c": 18.43}, "sites": [["Li", "9d", 0.5, 0, 0.5], ["Ho", "9e", 0.5, 0, 0], ["Zr", "3a", 0, 0, 0], ["S", "6c", 0, 0, 0.2503], ["S", "18h", 0.1588, 0.8412, 0.08]], "relaxed_in": "r²SCAN", "starting_structure": "a calculated one from the Alexandria database"}, "ground_state": {"method": "r²SCAN", "program": "our DFT code", "energy_above_hull_meV_per_atom": 0, "magnetic_order_without_4f_moments": "none"}, "notes_on_the_results": {"notes": ["In 10²¹ V/m², Vzz comes out as +3.96 (asymmetry 0.14) at Ho. That isn't given as a value, since the 4f electrons are frozen as a round shell, which leaves out their own gradient.", "Among the atoms of Li, Vzz lies along 3 different directions."]}, "run_times": {"this_property": ["Our DFT code, r²SCAN single point with electric field gradients (15 atoms, 5×5×5 k-mesh): 13 s on 4 vCPUs (Intel Xeon)."]}}